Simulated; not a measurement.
{"what": "Modifying a surface, as before an etch: NH₂ replaced by Cl, on a rearranged form of amorphous Si₃N₄ with NH₂ and NH", "coverage": "2 exchanges in the cell, which is 1.7 per nm²", "series": "The coverage changes, through 1, 2 and 3 in the cell.", "method": "Plane-wave PAW DFT in our DFT code, with a smooth cutoff centred on 570 eV, a Γ-centred 2×2 mesh, a dipole correction, and Gaussian smearing of 0.02 eV, extrapolated to zero. Slabs and gases were relaxed in r²SCAN+rVV10. RPBE, rev-vdW-DF2 and HSE06 are single points on the r²SCAN+rVV10 structures and lattice, and of those only rev-vdW-DF2 has dispersion. The cell keeps the untreated lattice, so a modified layer can be strained. Energies have no zero-point, thermal or spin–orbit terms, and none is a barrier. Each slab's energy had a search for lower electronic states, spin-polarised ones included (a lighter one in HSE06). Each gas is the lowest of a few shapes, in each functional's own lowest spin, which needn't be the measured ground state.", "starting_surface": "H₂₈N₄₆Si₃₁, over 116.4 Å². The slab was cut from a glass that learned NEP potentials quenched from the melt, and that r²SCAN+rVV10 relaxed to zero stress. Its lower part is held, and the cut bonds there are capped with H. The learned PET-MAD-S 1.6 annealed both the glass and the slab's top, and r²SCAN+rVV10 then chose among several forms. This is one patch of 1.2 nm² of one glass, whose sites differ from each other and from other patches'. Its top has tetrahedra that share an edge, which may be unusually reactive. All that, and any count in its name, describes the surface as it was first made. A further search with nothing added, on learned potentials and then in DFT, found a rearranged form, which is the start here. Its energy against the first, in eV a cell, is -2.94 in r²SCAN+rVV10, -3.68 in RPBE and -2.88 in rev-vdW-DF2. Back bonds broken: 8 Si–N. New ones: 6 Si–N. It has 4 more NH and 2 fewer NH₂. Pairs of tetrahedra that share an edge, which may be unusually reactive: 7, against 5 at first. Atoms other than H, N, O, S and halogens that lie over 1.2 Å from the first places that they best match: 5 Si (up to 2.5 Å; 2 lifted, by up to 2.4). Its top, from which heights count, lies 0.6 Å above the first form's. A real surface needn't have this form.", "search": "Basin hopping with short anneals, on the learned potentials PET-MAD-XS and PET-MAD-S (1.6), which have no spin, tried 4,387 structures, with the added atoms on the surface, in its bonds and beneath it. The lowest from a search that began on the surface as it was first made was a start and a candidate too. The lowest structures at a neighbouring coverage (after a further search) and with other added elements were also tried here, first on a learned potential. The surface's own atoms could move, but none was added or lost beyond the exchange, which fixes only the net composition. A structure didn't count if a molecule had come off (but for a hydride that hydrogen bonds hold), if two like added atoms had bonded, if one lay among the held atoms, or if it stood over 6 Å above the starting top. DFT calculated 15 of them and relaxed 9, with PET-MAD-S choosing the optimiser's steps. The lowest in this cell needn't be the real surface's form, nor one that it can reach.", "known_errors": "This surface's values haven't been checked against measurements. On elemental metals, r²SCAN+rVV10 overbound 14 measured adatoms by a mean 12% of their bonds (0.41 eV), and RPBE erred by 5%. Against nine measured enthalpies of reactions among main-group gases, the bare electronic energies were off by a mean 2% (0.16 eV) in r²SCAN+rVV10, 8% in RPBE, 5% in rev-vdW-DF2 and 2% in HSE06. Against four of tungsten's fluorides, which also lack spin–orbit coupling, r²SCAN+rVV10 overbound by a mean 7% (0.9 eV). Removal energies haven't been checked against measurements, and aren't etch rates. They can jump by several eV between coverages, with how well the hole heals. Of about 1,600 whose remaining atoms another calculation also reached, a fifth were over 10% lower with the rest in its lowest known form. RPBE's removal energies can be far below the others'. In one test each on Si, TiN and HfO₂, relaxing the slabs in RPBE at its own volume raised them by 1, 5 and 19% (up to 0.65 eV), which closed under a fifth of that difference. A second search, twice as hard and from another seed, ended over 0.05 eV a cell above or below the first in 3 of 78 plain overlayers, and in 33 of 76 rebuilt layers. Those 33 differed by a median 3% of the mean reaction energy (0.04 eV), and four by over 10%. On the same structures and one k-point, VASP differed from our DFT code by a mean 0.7% in both 173 reaction energies (0.01 eV) and 100 removal energies (0.03 eV).", "lowest_structure_in_r²SCAN+rVV10": "The added atoms lie on the surface, and break none of its back bonds.", "reaction_energies_eV (negative is downhill)": [{"reaction": "NH₂(surface) + HCl(g) → Cl(surface) + NH₃(g)", "mean_from_the_starting_surface": {"r²SCAN+rVV10": -0.47, "RPBE": -0.52, "rev-vdW-DF2": -0.46, "HSE06": -0.48}, "methods_on_its_sign": "they agree", "mean_from_1_to_2_in_the_cell": {"r²SCAN+rVV10": -0.37, "RPBE": -0.4, "rev-vdW-DF2": -0.36, "HSE06": -0.36}}, {"reaction": "NH₂(surface) + 1/2 Cl₂(g) → Cl(surface) + 1/2 N₂(g) + H₂(g)", "mean_from_the_starting_surface": {"r²SCAN+rVV10": -0.44, "RPBE": -0.62, "rev-vdW-DF2": -0.48, "HSE06": -0.35}, "methods_on_its_sign": "they agree"}], "the_modified_layer": {"about": "All in r²SCAN+rVV10, as means over each group. For the surface's own atoms, two numbers are the values before and after the modification. Bonds are judged by distance. A back bond joins two of the starting surface's atoms, other than H and terminal groups, and counts as broken once it's 25% longer or another atom has gone into it. ICOHP (more negative for a stronger covalent bond, and not a bond energy) and the bond order ICOBI come from our DFT code's own, still provisional projection, and compare only between bonds of the same elements. Bader's charges are left out where their basins are in doubt. Löwdin's depend on the projection, and show only trends.", "added_atoms": [{"atoms": "2 Cl, bonded to 1 Si", "height_over_those_Å": 1.39, "Bader_charge_e": -0.81, "Löwdin_charge_e": -0.28, "Cl–Si": {"length_Å": 2.074, "ICOHP_eV": -7.32, "ICOBI": 0.83}}], "lowest_and_highest_added_atom_over_the_starting_top_Å": [-0.81, -0.5], "mean_distance_to_the_nearest_like_added_atom_Å": {"Cl": 3.84}, "the_surface's_atoms": [{"atoms": "2 Si, bonded to 1 Cl of the added atoms", "rise_Å": 0.0, "Bader_charge_e": [3.2, 3.16], "change_of_Löwdin_charge_e": -0.09, "back_bonds_an_atom": {"before": 3.0, "kept": 3.0}, "kept_back_bonds": {"to": "N", "length_Å": [1.746, 1.73], "ICOHP_eV": [-7.88, -8.0], "ICOBI": [0.788, 0.821]}}], "broken_back_bonds_in_the_cell": 0}, "levels_eV": {"about": "The edges are the highest filled and lowest empty levels on the mesh, from the vacuum over the top face. The whole slab's are often states of its untreated back, so the upper half's take only levels with a third or more of their weight above about the starting slab's middle, and can jump by 1 eV or more as a level crosses that share. They are a thin slab's, which may be surface states, and aren't the bulk's ionisation energy or electron affinity.", "edges": {"r²SCAN+rVV10": {"before": {"whole_slab": [-4.54, -0.8], "upper_half": [-4.82, -0.8]}, "after": {"whole_slab": [-5.21, -1.29], "upper_half": [-5.22, -1.29]}}, "HSE06": {"before": {"whole_slab": [-5.15, -0.81], "upper_half": [-5.43, -0.81]}, "after": {"whole_slab": [-5.82, -1.18], "upper_half": [-5.83, -1.18]}}}, "rise_of_the_vacuum_level_over_the_held_atoms'_potential": {"r²SCAN+rVV10": 0.68, "RPBE": 0.67, "rev-vdW-DF2": 0.66, "HSE06": 0.69}}, "other_structures": {"others_that_r²SCAN+rVV10_relaxed_to_within_0.01_to_0.2_eV_a_cell": 2, "some_with_other_sites_or_bonds (which needn't be the next lowest)": [{"r²SCAN+rVV10_energy_above_this_one_eV_a_cell": 0.39, "added_atoms": "2 Cl bonded to 1 Si. Broken bonds of the surface's own: 1. New ones: 1."}]}, "structure": {"about": "Relaxed in r²SCAN+rVV10, in Cartesian Å, and without its 69 deepest atoms.", "cell": [[10.728, 0.0, 0.0], [0.593, 10.854, 0.0], [0.0, 0.0, 29.0]], "added": ["Cl 9.08 10.39 11.62", "Cl 0.84 1.81 11.32"], "others": ["H 6.06 9.96 11.30", "H 4.58 2.38 11.21", "H 1.92 5.00 10.99", "N 3.86 1.83 10.76", "H 9.08 2.86 10.59", "H 2.90 10.47 10.54", "N 6.29 10.40 10.42", "Si 2.42 2.67 10.26", "N 2.20 4.37 10.25", "H 7.68 3.62 10.15", "H 5.69 8.23 9.99", "Si 7.97 10.21 9.89", "N 8.53 3.21 9.81", "Si 4.34 0.47 9.77", "N 3.42 10.48 9.67", "H 8.74 5.61 9.45", "N 5.97 7.85 9.11", "N 8.69 8.89 8.98", "H 10.12 4.20 8.97", "N 7.46 0.66 8.88", "N 8.57 6.13 8.60", "Si 1.69 4.38 8.58", "Si 7.62 7.56 8.58", "N 2.21 2.66 8.54", "Si 8.36 2.07 8.53", "Si 2.52 9.81 8.35", "N 10.76 4.65 8.31", "N 0.81 10.08 8.28", "N 4.71 1.05 8.18", "N 3.07 8.12 8.16"]}, "run_times": ["r²SCAN+rVV10 relaxation of the starting surface in our DFT code, with other functionals' single points, 2 runs (105 atoms): 274 to 1,083 s each on 16 vCPUs (AMD EPYC).", "r²SCAN+rVV10 relaxations of a gas in our DFT code, with other functionals' single points, 5 runs (2 to 4 atoms): 29 to 291 s each on 8 vCPUs (AMD EPYC).", "relaxations with the treatment undone, on the learned potential PET-MAD-S (1.6): 749 s on 16 vCPUs (AMD EPYC 9755).", "HSE06 single points in our DFT code, from r²SCAN+rVV10's states, 2 runs (101 to 105 atoms): 25 to 28 s each on one H100.", "basin hopping on the learned potentials PET-MAD-XS and PET-MAD-S (1.6), 3 runs (101 atoms): 1,198 to 1,453 s each on 16 vCPUs (AMD EPYC).", "r²SCAN+rVV10 relaxations of a coverage's candidates in our DFT code, with other functionals' single points (101 atoms): 1,839 s on 16 vCPUs (AMD EPYC 9755).", "relaxations with a learned potential, and not DFT, 3 runs (101 atoms): 1 to 2 s each on one shared H100.", "a look for atoms to remove, on the learned potential PET-MAD-S (1.6): 1 s on 16 vCPUs (AMD EPYC 9755)."]}